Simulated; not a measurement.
{"step": "CH2CH* → CH2C* + H*", "face": "NbSi₂(10-12)", "about": "Part of a network of reactions for the thermal atomic layer deposition of NbSi2 on itself. The slab was cut from the crystal at rev-vdW-DF2's lattice (a = 4.810, c = 6.607 Å), and is 7.6 Å thick, with its lowest 52% of atoms held and Si outermost. In rev-vdW-DF2 it had the lowest surface energy, by only 1 to 3%, of 24 endings of 6 low-index faces that aren't polar, each in its smallest cell, at chemical potentials midway between those of the film's equilibria with its two neighbouring solids. In rev-vdW-DF2's tests of this slab with Cl, CO and an adatom, a finer k-mesh than the energies' moved an energy of adsorption by up to 0.006 eV (0.5%), a wider cell (where the site was the same) by 0.01 eV (1.0%), and more held layers by 0.03 eV (2.5%), where the percentages are of those energies' mean size.", "method": "Plane-wave PAW DFT in our DFT code. rev-vdW-DF2 made the structures and vibrations, from starts that learned potentials proposed, and r²SCAN+rVV10, optB88-vdW and RPBE are single points on those structures. optB88-vdW is close kin to rev-vdW-DF2, so their agreement shows little, and RPBE has no dispersion, so it binds large fragments too weakly. A star marks what is adsorbed. Each fragment is alone in its cell on a clean face, where a film that grows is crowded and rough. Energies are electronic, with no zero-point energy unless they say so. The slab is Nb27Si60, with its lowest 45 atoms held, in a cell of 1.53 nm² by 22.5 Å, with a dipole correction. Its k-mesh is 2×2 shifted for structures and 3×3 shifted for energies, which are extrapolated from a Gaussian smearing of 0.2 eV. Each energy had a search for lower electronic states. rev-vdW-DF2's also tested for a magnet, and the other methods have spin only where it found one. Wavenumbers are with the slab held still, so by the reduced mass the stretch of a bond to one of its atoms is too low, by up to about half where that atom is much the lighter. Reactants and products are each at their lowest found, and apart, from runs that aren't among those timed here. Atoms count as bonded within 1.22 times the sum of their covalent radii plus 0.1 Å, and hollows of different stacking aren't told apart.", "search": "The learned potential PET-MAD began 18 scans and 40 guesses with the bonds half made, and refined the lowest, which it also tried at 24 other places. Another learned potential climbed from 32 copies of the lowest tops. A second search began from a low pose of CH2CH* that DFT had relaxed, and DFT also tried pulling that apart. DFT tried 4 of the lowest paths, and a lower one may exist. Moves between sites and conformers are taken to be faster than the step. One calculator jumped between all these structures, which is the likely cause of any warning on its trajectory's energy.", "known_errors": ["Against 15 barriers of small molecules on Ru, Rh, Ir and NiAl, derived from measurements (three are those of functionals that match molecular beams, one of them RPBE), the mean absolute error was 0.41 eV (46% of the mean size) in rev-vdW-DF2, 0.50 (55%) in r²SCAN+rVV10, 0.35 (39%) in optB88-vdW and 0.16 (18%) in RPBE. On average rev-vdW-DF2 put the 7 from the gas 0.56 eV (77%) too low, the 5 splittings on the surface 0.29 eV (31%) too low and the 3 recombinations 0.28 eV (22%) too high. In rev-vdW-DF2, 29 differences between them of over 0.2 eV (0.87 on average) were 58% off, and 86% had the right sign. So rev-vdW-DF2 missed our pass mark (0.2 eV and 25%, with differences under 50% off and 85% right in sign). RPBE met it. Trends between faces are barely tested. No measured case had a halogen, a precursor or a large ligand, or was on Mo or a silicide.", "A random 162 steps were searched again on PET-MAD alone, about three times as hard and from another seed. In rev-vdW-DF2 its top was over 0.1 eV lower (about 14% of a typical barrier) in 24, and that much higher in 11. Only 10 of the lower ones were converged saddles that lead to the products, and those were at most 0.5 eV lower.", "As a test of the program alone, VASP made r²SCAN+rVV10 single points on the same structures for 1099 steps of smaller fragments without spin. Its barriers differed from our DFT code's by a mean 0.004 eV (0.6% of their mean size), and by at most 0.03."], "outcome": "The top is a saddle that was converged on DFT's forces, with a negative curvature along its mode. DFT relaxations from its two sides gave the structures before and after it. Those could stop at 0.05 eV/Å, so either may be a shelf and no true minimum.", "top_above_the_reactants_eV": {"rev-vdW-DF2": 0.75, "r²SCAN+rVV10": 0.93, "optB88-vdW": 0.8, "RPBE": 0.95, "range": "0.20 eV, 23% of their mean size (0.18 eV without RPBE)"}, "reaction_energy_eV": {"rev-vdW-DF2": -0.12, "r²SCAN+rVV10": 0.0, "optB88-vdW": -0.12, "RPBE": 0.11, "range": "0.23 eV, of values near zero (0.12 eV without RPBE)", "signs": "differ, but only by RPBE's"}, "rates": {"about": "By transition-state theory, at kT/h over the highest in free energy of the top and the two sides, with no tunnelling, diffusion or count of equivalent paths. Where two fragments meet, a constant is per site, and is to be multiplied by both coverages. The adsorbate's atoms vibrate harmonically on a rigid slab, with imaginary modes and those under 50 cm⁻¹ raised to that, which understates the entropy of what is loosely bound.", "°C": [200, 300, 400], "forward": {"rev-vdW-DF2_zero_point_change_to_the_top_eV": -0.14, "rev-vdW-DF2_prefactor_over_the_top_at_300_°C_per_s": "7.8e+12", "log10_rate_constant_per_s": {"rev-vdW-DF2": [6.4, 7.6, 8.4], "r²SCAN+rVV10": [4.4, 6.0, 7.0], "optB88-vdW": [5.8, 7.1, 8.0], "RPBE": [4.2, 5.7, 6.9], "range": [2.2, 1.9, 1.5], "range_without_RPBE": [2.0, 1.6, 1.4]}}, "backward": {"rev-vdW-DF2_zero_point_change_to_the_top_eV": -0.03, "rev-vdW-DF2_prefactor_over_the_top_at_300_°C_per_s": "9.8e+12", "log10_rate_constant_per_s": {"rev-vdW-DF2": [4.1, 5.7, 6.8], "r²SCAN+rVV10": [3.4, 5.1, 6.3], "optB88-vdW": [3.5, 5.2, 6.4], "RPBE": [4.3, 5.9, 7.0], "range": [0.9, 0.8, 0.7], "range_without_RPBE": [0.7, 0.6, 0.5]}}}, "in_rev-vdW-DF2": {"apart": {"CH2CH*": "C to 1 Nb and 1 Si (×2)", "CH2C*": "C to 2 Nb and 1 Si; C to 1 Nb", "H*": "H to 1 Nb and 1 Si"}, "along_the_path": {"before": {"eV_against_the_top_on_the_structures_mesh": -0.41, "parting_C1–H2_Å": 1.15, "bonded": "C to 2 Nb and 1 Si; H to 1 Nb; C to 1 Nb"}, "top": {"eV_against_the_top_on_the_structures_mesh": 0.0, "parting_C1–H2_Å": 1.54, "bonded": "C to 2 Nb and 1 Si; H to 1 Nb; C to 1 Nb"}, "after": {"eV_against_the_top_on_the_structures_mesh": -0.45, "parting_C1–H2_Å": 2.45, "bonded": "C to 2 Nb and 1 Si; H to 1 Nb and 1 Si; C to 1 Nb"}}, "at_the_top": {"bonds_to_the_slab_Å": {"C1–Si(s)": [1.84], "C1–Nb(s)": [2.28, 2.32], "H2–Nb(s)": [1.85], "C3–Nb(s)": [2.48]}, "own_bonds_Å": {"C1–C3": 1.41, "C3–H4": 1.1, "C3–H5": 1.09}, "bader_charge_e": -1.46, "bader_charges_e": {"C1": -1.22, "H2": -0.14, "C3": -0.18, "H4": 0.02, "H5": 0.06}, "work_function_eV": {"clean": 4.98, "with_it": 4.76}, "d_band_centre_of_the_bonded_atoms_when_clean_eV": 0.6, "largest_move_of_a_slab_atom_Å": 0.21, "wavenumbers_cm-1": "1037i 189 258 355 448 518 673 689 865 1028 1252 1424 1661 2954 3078", "structure_Å": "C1 0.00 0.00 0.24; H2 -0.45 1.46 0.04; C3 1.07 0.39 1.09; H4 1.13 1.44 1.41; H5 1.53 -0.32 1.78; Nb(s) -1.21 0.79 -1.52; Nb(s) 1.82 -0.36 -1.16; Si(s) -0.63 -1.65 -0.26"}}, "run_times": ["a search for a fragment's poses with the learned potential PET-MAD (92 atoms): 161 s on 16 vCPUs (AMD EPYC).", "a search for a step's saddles with the learned potential PET-MAD, 2 runs (92 atoms): 628 to 710 s each on 16 vCPUs (Intel Xeon).", "rev-vdW-DF2 search for a saddle and its ends in our DFT code, with the learned potential PET-MAD choosing the steps, 4 runs (92 atoms): 289 to 1,812 s each on 16 vCPUs (AMD EPYC).", "rev-vdW-DF2 relaxation of a slab in our DFT code (87 atoms): 33 s on 16 vCPUs (AMD EPYC).", "rev-vdW-DF2 single point on a slab in our DFT code, with a search for lower electronic states, 3 runs (87 to 92 atoms): 16 to 690 s each on 16 vCPUs (AMD EPYC, Intel Xeon).", "r²SCAN+rVV10 single point on a slab in our DFT code, with a search for lower electronic states, 2 runs (87 to 92 atoms): 103 to 126 s each on 16 vCPUs (AMD EPYC).", "optB88-vdW single point on a slab in our DFT code, with a search for lower electronic states, 2 runs (87 to 92 atoms): 36 to 55 s each on 16 vCPUs (AMD EPYC).", "RPBE single point on a slab in our DFT code, with a search for lower electronic states, 2 runs (87 to 92 atoms): 31 to 123 s each on 16 vCPUs (AMD EPYC, Intel Xeon).", "searches for saddles and their ends with a learned potential, and not DFT (92 atoms): 14 s on one shared H100.", "rev-vdW-DF2 force constants of an adsorbate by finite differences in our DFT code (92 atoms): 2,782 s on 16 vCPUs (Intel Xeon)."]}